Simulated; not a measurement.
{"formula": "Eu", "space_group": "Cmme", "property": "the elastic constants, and the bulk, shear and Young's moduli", "method": {"name": "small strains, starting from the crystal as relaxed in r²SCAN+rVV10", "program": "our DFT code", "run_in": "r²SCAN+rVV10", "as_run": ["Our DFT code strained the relaxed crystal, in r²SCAN+rVV10."], "by_quantity": ["elastic constant C₁₁, elastic constant C₁₂, elastic constant C₁₃, elastic constant C₃₃, elastic constant C₄₄, elastic constant C₆₆: r²SCAN+rVV10; in the listed cell's axes, as a mean over any domains of the calculated Cmme structure"], "in_general": "The cell is strained slightly along each independent direction, its atoms are relaxed, and the elastic constants are read from the stresses, in the ground state's own method and magnetic order. The moduli are Hill's means for a dense polycrystal at 0 K. They say how a perfect crystal gives at first, and nothing of when it yields or breaks. Our DFT code, VASP or ABINIT gives the forces and stresses, and our own scripts fit the constants to them. Outside our DFT code they also relax the atoms, and they correct VASP's stress for its cutoff."}, "notes": ["Our DFT code strained the relaxed crystal, in r²SCAN+rVV10."], "caution": "Some of these results are doubtful; see the notes after them.", "values": {"bulk_modulus_in_GPa": 16, "shear_modulus_in_GPa": 10, "Young's_modulus_in_GPa": 25}, "structure": {"cell": {"a": 4.519, "b": 6.086, "c": 6.066}, "sites": [["Eu", "4g", 0, 0.25, 0.2349]], "relaxed_in": "r²SCAN+rVV10", "starting_structure": "a measured one from the Crystallography Open Database"}, "notes_on_the_results": {"notes": ["Elastic constants in GPa (atoms relaxed under strains of about 2%, x along a and y in the plane of a and b): C₁₁ = 19.2, C₁₂ = 13.9, C₁₃ = 13.4, C₂₂ = 33.6, C₂₃ = 1.9, C₃₃ = 34.7, C₄₄ = 6.2, C₅₅ = 18.6, C₆₆ = 16.6.", "A polycrystal, by Hill's mean: bulk modulus 16.2 GPa, shear modulus 10.0 GPa, Young's modulus 24.8 GPa, Poisson's ratio 0.24. The crystal is so anisotropic that the mean is only a rough guide, since Reuss's and Voigt's bounds put the shear modulus between 7.8 and 12.2 GPa."]}, "run_times": {"this_calculation": ["Our DFT code, r²SCAN+rVV10 relaxation in a fixed cell for the elastic constants, 7 runs (4 atoms, 2,166 k-points, spin-polarised): from 65 s (1 step) to 4.1 min (5 steps) on 16 vCPUs (AMD EPYC), summing to 17 min."]}}